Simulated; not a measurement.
{"material": "amorphous Fe₇₁P₁₇Nb₁₂", "nominal_atomic_percent": {"Fe": 71.0, "Nb": 12.0, "P": 17.0}, "how_its_cells_were_made": "The learned potential PET-OMat-S 1.0 cooled 4 melts of about 100 atoms (starting temperature 1700 to 1800 K) at 19 to 20 K/ps, with its pressure corrected to DFT's, to 45% of their starting temperature, and then to 300 K in a few ps. VASP, in r²SCAN at one k-point, with collinear spin from a ferromagnetic start, then relaxed each glass's atoms and volume at 0 K. So fast a quench leaves more disorder than a real glass has, and the composition may really crystallise or unmix.", "cell": "Number 3 of 4. One cell's values scatter about the glass's.", "atoms_in_the_cell": {"Fe": 69, "Nb": 12, "P": 16}, "structure": {"method": "A learned potential's quench, relaxed in r²SCAN by VASP.", "cubic_cell_side_angstrom": 10.697, "positions_angstrom": {"Fe": [[0.46, 8.75, 0.04], [3.12, 3.12, 3.08], [0.56, 6.67, 9.43], [6.74, 1.48, 4.7], [8.49, 1.33, 6.55], [6.78, 6.26, 3.42], [9.43, 9.28, 6.56], [10.29, 2.38, 0.59], [1.87, 3.19, 0.55], [5.22, 7.46, 7.15], [8.02, 10.63, 8.48], [1.19, 1.75, 9.05], [9.05, 2.97, 4.84], [3.72, 1.37, 0.85], [8.13, 5.19, 5.4], [8.42, 9.26, 10.62], [0.66, 8.35, 2.63], [2.36, 1.62, 4.87], [5.91, 0.25, 1.12], [2.74, 7.21, 3.14], [10.55, 5.05, 5.33], [1.71, 1.33, 2.53], [2.39, 9.84, 1.48], [2.9, 4.03, 5.89], [6.97, 2.49, 8.7], [3.19, 6.75, 5.85], [0.98, 8.49, 7.73], [10.05, 4.82, 0.92], [5.47, 2.51, 2.64], [3.97, 5.37, 7.94], [5.61, 4.64, 10.01], [3.42, 9.22, 6.7], [10.27, 0.03, 9.82], [4.72, 2.72, 5.11], [9.35, 7.27, 4.52], [2.77, 5.34, 10.09], [3.95, 2.91, 9.51], [8.21, 3.68, 10.46], [7.31, 7.27, 5.94], [5.44, 5.33, 5.74], [4.85, 6.44, 1.35], [6.63, 4.51, 1.67], [9.06, 3.96, 7.42], [8.84, 4.91, 3.06], [0.98, 7.5, 5.39], [8.57, 10.67, 4.26], [7.0, 3.24, 6.3], [0.3, 6.05, 3.17], [9.41, 2.13, 8.87], [8.18, 1.09, 0.04], [10.68, 1.09, 4.46], [2.71, 7.59, 0.5], [5.27, 9.47, 8.46], [2.99, 7.6, 8.57], [4.2, 3.97, 1.1], [6.06, 2.44, 0.28], [2.28, 5.23, 1.87], [6.2, 10.33, 3.41], [7.45, 8.11, 8.33], [4.45, 9.31, 0.06], [6.43, 8.39, 1.83], [5.89, 1.08, 7.16], [7.33, 6.31, 0.21], [0.14, 4.17, 9.27], [4.09, 0.7, 3.15], [5.02, 6.89, 9.53], [1.36, 10.47, 6.32], [1.5, 5.66, 7.39], [4.51, 5.11, 3.48]], "Nb": [[8.13, 2.19, 2.43], [0.45, 3.41, 3.2], [6.91, 5.44, 7.98], [4.99, 8.05, 4.5], [9.0, 7.58, 1.89], [10.35, 10.56, 2.01], [3.37, 1.46, 7.31], [6.76, 9.72, 6.14], [2.52, 10.15, 9.29], [2.39, 9.72, 4.13], [0.57, 2.68, 6.58], [9.59, 6.64, 7.23]], "P": [[1.34, 0.8, 0.37], [5.09, 3.47, 7.42], [10.59, 9.45, 4.5], [6.71, 3.9, 4.03], [2.11, 5.29, 4.27], [2.19, 3.66, 8.3], [4.55, 0.08, 5.3], [0.68, 6.71, 1.05], [10.39, 0.52, 7.58], [9.67, 8.53, 8.92], [6.42, 8.41, 10.3], [4.2, 8.82, 2.25], [7.45, 8.42, 3.9], [9.03, 5.6, 9.46], [7.94, 10.28, 1.92], [4.9, 0.76, 9.53]]}}, "density": {"method": "The volume that VASP's r²SCAN gave after the learned potential's quench.", "known_error": "Against 31 measured amorphous metals it was 3% high on average, and its root-mean-square error in a change was 9%.", "g_per_cm3": 7.41}}